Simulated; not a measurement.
{"formula": "C14H10BrN3O3S", "space_group": "P-1", "property": "effective masses", "method": {"name": "r²SCAN+rVV10 without spin–orbit coupling or phonons, as the bare bands' conductivity masses, averaged over each edge's carriers at 300 K", "program": "The DFT code and BoltzTraP2 26.3.1"}, "notes": ["A carrier's mass is the harmonic mean over directions.", "The distance to the next band is the least at one k-point, among the states within 0.1 eV of the edge.", "A density-of-states mass gives the effective density of states at 300 K, and can lie under the conductivity mass where a band isn't parabolic.", "Values are capped at 50 mₑ. A heavier mass is only rough, and the interpolation's noise can make it far too light.", "Coordinates of k are in the reciprocal axes of the conventional cell."], "caution": "The crystal's structure or ground state is in some doubt; see the notes after the results.", "values": {"electron_mass_mₑ": 5.8, "electron_masses_by_direction_mₑ": {"at 13° from [1−10]": 2.6, "at 27° from the normal to the bc plane": 8.8, "at 2° from c": 37}, "electron_density_of_states_mass_mₑ": 5.6, "effective_density_of_conduction_states_at_300_K_per_cm3": 3.4e+20, "conduction_bottom_at": "zone-boundary point k = (0.5, 0, 0.5)", "distance_to_the_next_conduction_band_eV": 0.13, "hole_mass_mₑ": 12, "hole_masses_by_direction_mₑ": {"at 7° from a": 6.4, "at 8° from the normal to the ac plane": 9.7, "normal to the ab plane": "over 50"}, "hole_density_of_states_mass_mₑ": 9.4, "effective_density_of_valence_states_at_300_K_per_cm3": 7.2e+20, "valence_top_at": "near k = (−0.39, 0.3, 0.26)", "distance_to_the_next_valence_band_eV": 0.02}, "structure": {"cell": {"a": 6.963, "b": 8.798, "c": 11.883, "alpha": 86.94, "beta": 74.72, "gamma": 88.43}, "sites": [["C", "2i", 0.0393, 0.2671, 0.0506], ["C", "2i", 0.0511, 0.8842, 0.5934], ["C", "2i", 0.0567, 0.5284, 0.8183], ["C", "2i", 0.0964, 0.9631, 0.6806], ["C", "2i", 0.1083, 0.6432, 0.8812], ["C", "2i", 0.1427, 0.5013, 0.1724], ["C", "2i", 0.1998, 0.8024, 0.5185], ["C", "2i", 0.2158, 0.4389, 0.739], ["C", "2i", 0.2368, 0.2969, 0.045], ["C", "2i", 0.2884, 0.9616, 0.6945], ["C", "2i", 0.2914, 0.414, 0.1031], ["C", "2i", 0.311, 0.3671, 0.531], ["C", "2i", 0.3927, 0.7986, 0.5316], ["C", "2i", 0.4365, 0.8792, 0.6197], ["H", "2i", 0.003, 0.1752, 0.0031], ["H", "2i", 0.0985, 0.115, 0.4165], ["H", "2i", 0.0716, 0.4931, 0.611], ["H", "2i", 0.1652, 0.7393, 0.4505], ["H", "2i", 0.1829, 0.5938, 0.2179], ["H", "2i", 0.2633, 0.665, 0.8744], ["H", "2i", 0.3231, 0.0235, 0.7628], ["H", "2i", 0.4462, 0.436, 0.0957], ["H", "2i", 0.414, 0.1208, 0.3701], ["H", "2i", 0.4824, 0.2892, 0.6321], ["O", "2i", 0.346, 0.0876, 0.9352], ["O", "2i", 0.3574, 0.38, 0.7688], ["O", "2i", 0.4324, 0.7618, 0.0362], ["N", "2i", 0.1881, 0.4322, 0.6286], ["N", "2i", 0.3945, 0.2005, 0.976], ["N", "2i", 0.4618, 0.2811, 0.5505], ["S", "2i", 0.2649, 0.4056, 0.4014], ["Br", "2i", 0.1107, 0.9286, 0.2158]], "relaxed_in": "r²SCAN+rVV10", "starting_structure": "a measured one from the Crystallography Open Database"}, "ground_state": {"method": "r²SCAN+rVV10", "program": "dft", "energy_above_hull_meV_per_atom": 354, "magnetic_order": "none"}, "notes_on_the_results": {"notes": ["Holes, whose edge lies at a point near k = (−0.39, 0.3, 0.26): 6.40 mₑ at 7° from a, 9.74 at 8° from the normal to the ac plane and 850 normal to the ab plane, with a harmonic mean of 11.5. Their density-of-states mass, with all bands and valleys, is 9.41 mₑ. At the edge's own wavevector, the next band lies 0.19 eV lower. Among the states within 0.1 eV of the edge, that vertical distance falls to about 0.02 eV.", "The remaining notes are on the crystal's structure and ground state.", "In our tests on crystals of molecules, so narrow a gap in r²SCAN+rVV10 was typically 25 to 40% narrower than HSE06's, which may itself be too narrow."], "on_the_method": {"known_error": "We have no test on crystals of molecules or on bands as narrow as its electrons' and holes', whose masses depend strongly on the functional, and whose real carriers often hop as small polarons."}}, "run_times": {"this_property": ["r²SCAN+rVV10 single point with band energies, 6 runs (64 atoms, 18 k-points): from 16 s (bands at 1 k-point) to 2.6 min (bands at 320 k-points) on 16 vCPUs (Intel Xeon), summing to 7.2 min.", "BoltzTraP2, band interpolation and Boltzmann transport (64 atoms, 6 bands, 349 irreducible k-points): 5 s on 4 vCPUs (AMD EPYC).", "Together these used 1.9 vCPU-hours."]}}